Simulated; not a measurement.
{"step": "SiClI3* → SiClI2* + I*", "face": "NiSi(010)", "about": "Part of a network of reactions for the thermal atomic layer deposition of NiSi on itself. The slab was cut from the crystal at rev-vdW-DF2's lattice (a = 5.156, b = 3.364, c = 5.600 Å), and is 6.7 Å thick, with its lowest 40% of atoms held and Ni and Si outermost. In rev-vdW-DF2 its surface energy is 16% above that of the lowest face that was tried, (111), at chemical potentials midway between those of the film's equilibria with its two neighbouring solids. In rev-vdW-DF2's tests of this slab with Cl, CO and an adatom, a finer k-mesh than the energies' moved an energy of adsorption by up to 0.01 eV (0.9%), a wider cell (where the site was the same) by 0.05 eV (3.9%), and more held layers by 0.03 eV (2.3%), where the percentages are of those energies' mean size. Large adsorbates in the wide cell also shift the top atoms sideways, by up to 0.5 Å, which those tests don't cover. ", "method": "Plane-wave PAW DFT in our DFT code. rev-vdW-DF2 made the structures and vibrations, from starts that learned potentials proposed, and r²SCAN+rVV10, optB88-vdW and RPBE are single points on those structures. optB88-vdW is close kin to rev-vdW-DF2, so their agreement shows little, and RPBE has no dispersion, so it binds large fragments too weakly. A star marks what is adsorbed. Each fragment is alone in its cell on a clean face, where a film that grows is crowded and rough. Energies are electronic, with no zero-point energy unless they say so. The slab is Ni40Si40, with its lowest 32 atoms held, in a cell of 1.16 nm² by 25 Å, with a dipole correction. Its k-mesh is 2×2 shifted for structures and 3×3 shifted for energies, which are extrapolated from a Gaussian smearing of 0.2 eV. Each energy had a search for lower electronic states. rev-vdW-DF2's also tested for a magnet, and the other methods have spin only where it found one. Wavenumbers are with the slab held still, so by the reduced mass the stretch of a bond to one of its atoms is too low, by up to about half where that atom is much the lighter. Reactants and products are each at their lowest found, and apart, from runs that aren't among those timed here. For a metal complex that any cycle doses, a whole silane, H2, O2, O3 and N2O, that is only among the forms in which it lands from the gas. Free molecules and solids were relaxed in rev-vdW-DF2 too, in cells and meshes of their own, and each method has one cutoff for them and the slab. Atoms count as bonded within 1.22 times the sum of their covalent radii plus 0.1 Å, and hollows of different stacking aren't told apart.", "search": "The learned potential PET-MAD began 36 scans and 80 guesses with the bonds half made, and refined the lowest. Another learned potential climbed from 32 copies of the lowest tops. DFT tried 2 of the lowest paths, and a lower one may exist. Moves between sites and conformers are taken to be faster than the step. One calculator jumped between all these structures, which is the likely cause of any warning on its trajectory's energy.", "known_errors": ["Against 15 barriers of small molecules on Ru, Rh, Ir and NiAl, derived from measurements (three are those of functionals that match molecular beams, one of them RPBE), the mean absolute error was 0.41 eV (46% of the mean size) in rev-vdW-DF2, 0.50 (55%) in r²SCAN+rVV10, 0.35 (39%) in optB88-vdW and 0.16 (18%) in RPBE. On average rev-vdW-DF2 put the 7 from the gas 0.56 eV (77%) too low, the 5 splittings on the surface 0.29 eV (31%) too low and the 3 recombinations 0.28 eV (22%) too high. In rev-vdW-DF2, 29 differences between them of over 0.2 eV (0.87 on average) were 58% off, and 86% had the right sign. So rev-vdW-DF2 missed our pass mark (0.2 eV and 25%, with differences under 50% off and 85% right in sign). RPBE met it. Trends between faces are barely tested. No measured case had a halogen, a precursor or a large ligand, or was on Mo or a silicide.", "A random 162 steps were searched again on PET-MAD alone, about three times as hard and from another seed. In rev-vdW-DF2 its top was over 0.1 eV lower (about 14% of a typical barrier) in 24, and that much higher in 11. Only 10 of the lower ones were converged saddles that lead to the products, and those were at most 0.5 eV lower.", "As a test of the program alone, VASP made r²SCAN+rVV10 single points on the same structures for 1099 steps of smaller fragments without spin. Its barriers differed from our DFT code's by a mean 0.004 eV (0.6% of their mean size), and by at most 0.03."], "outcome": "On the lowest proposed path DFT found no saddle, and its start relaxed straight to the products. The top is no stationary point: DFT relaxed it with its reacting coordinates held where PET-MAD's path was highest, and with springs on any other bond within the adsorbate that was about to part. Its distances from the slab were held too, as a first relaxation slid away from that point or was otherwise unsound.", "top_above_the_free_molecule_eV": {"r²SCAN+rVV10": -1.44, "RPBE": 0.18, "signs": "differ, but only by RPBE's"}, "rates": {"about": "By transition-state theory, at kT/h over the highest in free energy of the top and the two sides, with no tunnelling, diffusion or count of equivalent paths. Where two fragments meet, a constant is per site, and is to be multiplied by both coverages. The adsorbate's atoms vibrate harmonically on a rigid slab, with imaginary modes and those under 50 cm⁻¹ raised to that, which understates the entropy of what is loosely bound.", "°C": [200, 300, 400], "backward": {"rev-vdW-DF2_zero_point_change_to_the_top_eV": -0.03, "rev-vdW-DF2_prefactor_over_the_top_at_300_°C_per_s": "9.7e+12", "log10_rate_constant_per_s": {"rev-vdW-DF2": [1.8, 3.8, 5.2], "r²SCAN+rVV10": [-1.4, 1.2, 2.9], "optB88-vdW": [1.8, 3.8, 5.2], "RPBE": [0.7, 2.9, 4.4], "range": [3.2, 2.6, 2.3], "range_without_RPBE": [3.2, 2.6, 2.3]}}}, "in_rev-vdW-DF2": {"apart": {"SiClI2*": "Si to 1 Si; I to 1 Ni (×2)", "I*": "I to 1 Ni and 2 Si"}, "along_the_path": {"top": {"eV_against_the_top_on_the_structures_mesh": 0.0, "parting_Si2–I5_Å": 3.1, "bonded": "I to 1 Ni and 1 Si (×2); I to 1 Ni"}, "after": {"eV_against_the_top_on_the_structures_mesh": -1.15, "parting_Si2–I5_Å": 4.03, "bonded": "Si to 1 Ni; I to 1 Si; I to 1 Ni; I to 1 Ni and 2 Si"}}, "at_the_top": {"bonds_to_the_slab_Å": {"I3–Si(s)": [2.71], "I3–Ni(s)": [2.87], "I4–Ni(s)": [2.63], "I5–Si(s)": [2.75], "I5–Ni(s)": [2.78]}, "own_bonds_Å": {"Cl1–Si2": 2.12, "Si2–I3": 3.0, "Si2–I4": 2.67, "Si2–I5": 3.1}, "bader_charge_e": -0.6, "bader_charges_e": {"Cl1": -0.72, "Si2": 1.03, "I3": -0.31, "I4": -0.3, "I5": -0.3}, "work_function_eV": {"clean": 5.01, "with_it": 5.01}, "d_band_centre_of_the_bonded_atoms_when_clean_eV": -1.77, "largest_move_of_a_slab_atom_Å": 0.22, "wavenumbers_cm-1": "22i 11 30 31 38 52 53 65 80 82 91 111 165 240 452", "structure_Å": "Cl1 0.00 0.00 5.27; Si2 -0.01 -0.07 3.15; I3 -2.83 -0.33 2.15; I4 0.14 2.54 2.59; I5 2.90 -0.29 2.09; Si(s) -4.40 0.09 -0.01; Ni(s) -0.96 -0.77 0.01; Ni(s) -0.34 1.85 0.10; Si(s) 1.17 0.12 0.00; Ni(s) 4.66 -0.76 -0.01"}}, "notes": ["SiClI3* has no energy, as it relaxed to SiClI2* + I*."], "doubts": ["Some of these results are doubtful; see the notes after them."], "notes_on_the_results": {"doubts": ["On PET-MAD the molecule broke as it landed in 21 of 112 tries, so it probably also has a faster way to split than this one."]}, "run_times": ["a search for a fragment's poses with the learned potential PET-MAD (85 atoms): 643 s on 16 vCPUs (Intel Xeon).", "a search for a step's saddles with the learned potential PET-MAD (85 atoms): 2,750 s on 16 vCPUs (Intel Xeon).", "rev-vdW-DF2 search for a saddle and its ends in our DFT code, with the learned potential PET-MAD choosing the steps, 2 runs (85 atoms): 428 to 1,168 s each on 16 vCPUs (AMD EPYC, Intel Xeon).", "rev-vdW-DF2 relaxation of a slab in our DFT code (80 atoms): 40 s on 16 vCPUs (Intel Xeon).", "rev-vdW-DF2 single point on a slab in our DFT code, with a search for lower electronic states, 3 runs (80 to 85 atoms): 38 to 646 s each on 16 vCPUs (Intel Xeon).", "r²SCAN+rVV10 single point on a slab in our DFT code, with a search for lower electronic states, 2 runs (80 to 85 atoms): 121 to 477 s each on 16 vCPUs (AMD EPYC, Intel Xeon).", "optB88-vdW single point on a slab in our DFT code, with a search for lower electronic states, 2 runs (80 to 85 atoms): 35 to 79 s each on 16 vCPUs (AMD EPYC, Intel Xeon).", "RPBE single point on a slab in our DFT code, with a search for lower electronic states, 2 runs (80 to 85 atoms): 28 to 126 s each on 16 vCPUs (AMD EPYC, Intel Xeon).", "searches for saddles and their ends with a learned potential, and not DFT (85 atoms): 26 s on one shared H100.", "rev-vdW-DF2 relaxation of a held top in our DFT code, with the learned potential PET-MAD choosing the steps (85 atoms): 70 s on 16 vCPUs (AMD EPYC).", "rev-vdW-DF2 force constants of an adsorbate by finite differences in our DFT code (85 atoms): 1,441 s on 16 vCPUs (Intel Xeon)."]}